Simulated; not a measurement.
{"subject": "A step of wet etching: the Si–O bond of Si(OH)₂F–OSi(OH)₃, attacked in water by HCl, with 3 further water molecules", "context": "The cluster is a free molecule that stands for one site of SiO₂, with no lattice to hold it. The etchant is met in hydrochloric acid and the SC-2 clean. Clusters and etchants are crossed systematically, so this needn't be a workable etch, and one step's rate isn't a film's etch rate.", "cluster_smiles": "O[Si](O)(O)[O:2][Si:1](O)(O)F", "etchant_smiles": "[ClH:3]", "numbered_atoms": "1 is the centre, 2 leaves it, and 3 or an atom like it attacks. Protons on N, O, S and halogens are free to move, so the names are of the starting forms.", "total_charge": 0, "method": {"search": "A learned potential (OrbMol-v2), with a correction for the solvent that we fitted to DFT, searched at random for the complexes, intermediates and saddles, with protons passing directly or by way of the other molecules. It kept only paths on which the named etchant breaks the named bond, though a water may bind the centre too, and which leave the cluster's other bonds whole. So an attack by another of the molecules, on another bond or on a capping group may be faster. Most of that search ran on a quicker network that we taught to copy the potential, which then refined the lowest. All structures are closed shells, so no path by way of radicals, or of the solid's own electrons and holes, was searched.", "structures_and_vibrations": "B3LYP-D4 in PySCF, in a C-PCM continuum of water with SMD's radii (but at least 2 Å for metals), then converged the lowest candidates, followed each saddle downhill to both its ends by relaxations in short steps, and gave the vibrations, by differences of its forces. Its basis is def2-SVP on H to F, and def2-TZVP on heavier atoms without the main groups' f functions, with diffuse functions on N, chalcogens and halogens. Every structure, vibration and energy here is from DFT or beyond. ", "energies": "Final energies are single points by PySCF, in the def2-TZVPD basis with density fitting, in SMD's continuum of water at 25 °C, with SMD18's radii for Br and I and at least 2 Å for each metal. Elements past Kr have def2's scalar-relativistic core potentials, and there is no other relativity, no spin–orbit coupling and no counterpoise correction. The second continuum is C-PCM, with 1.2 times the van der Waals radii (1.32 Å for H, and at least 2.4 Å for metals) and no surface tensions. The values in a vacuum are on the same structures. There most ions with two or more negative charges don't bind their last electrons, which only the basis holds in. CCSD(T) is a composite estimate of its basis limit in a vacuum, with ωB97M-V's solvation energy added: Hartree–Fock in quadruple zeta, MP2's correlation extrapolated from triple and quadruple zeta (both by PySCF), and Psi4's DLPNO-CCSD(T) less its local MP2 in triple zeta, with its normal cut-offs, but for a tight one on pairs and looser ones on triples. The bases are jun-cc-pV(n+d)Z for H, B to F and Al to Cl, cc-pwCVnZ for the d block, and aug-cc-pwCVnZ less its highest diffuse shell for the heavier p block, with core potentials from Cu on. The d block's outer cores and the heavier p block's d shells are correlated, and other cores are frozen. On 14 small reactions of ours, the local approximation was 0.014 eV (0.6% of their mean size) from canonical CCSD(T) on average, and at most 0.04 eV (3%), and bound every complex a little too weakly.", "charges_and_bond_orders": "Charges, Wiberg's bond orders (both in intrinsic atomic orbitals) and frontier levels are ωB97M-V's in SMD. Atoms are numbered by their lines in that point's own structure, and angles are in degrees.", "free_energies": "A free energy adds to each method's energy the zero-point and thermal terms of a rigid rotor and harmonic oscillator, with Grimme's free-rotor entropy for soft modes, at 1 mol/L. Each state is the lowest arrangement that was found for it, with no symmetry number or entropy of conformers, so values are for one bond. Changes of conformer and of hydrogen bonds, the moves of protons away from an intermediate's centre or within the reactants' and products' complexes, and a metal's uptake of water are all taken to be fast.", "barriers_and_rates": "The barrier is the largest rise in free energy along the path, from the separate reactants, their complex, or any intermediate that is reached before that rise's top. B3LYP-D4, with estimated thermal terms, judges which minima off the path are so reached. But where such a minimum seemed deep enough to raise the barrier, and its way in lay within about 30 kJ/mol of that top, ωB97M-V at 25 °C settles it for all methods. Every method's barrier is along the path that is lowest by ωB97M-V, which needn't be its own lowest. Rates are Eyring's, with no tunnelling or recrossing. The continuum is that of pure water at 25 °C at every temperature, which is a rough stand-in for a hot or concentrated bath, and its own entropy is counted in the energy. Bringing molecules together costs a gas's entropy here, so a barrier from the separate reactants probably grows too fast with temperature, by roughly 15 kJ/mol in 100 K, and these rates give no reliable activation energy."}, "known_errors": "These calculations missed their check against measurements, in every method. On 31 measured rates of molecules in water, ωB97M-V's barriers are 13 kJ/mol (17%) off on average, which is over a hundredfold in rate. It orders 49 of 53 clearly different pairs of molecules' rates rightly, but its differences are about as far off as the measured ones are large. Against 19 etch rates of Si, Ge and their compounds, each taken as one site's barrier, it's 27 kJ/mol (30%) off, and orders only 16 of 21 clear pairs rightly, so it doesn't predict selectivities. Its 22 activation energies are 30 kJ/mol (51%) too low on average. No molecule tested an oxidation, fluoride's attack on Si, or any bond of Si or Ge but Si–O, and nothing tested HfO₂, ZrO₂, a low-k film or any III–V compound but AlN. For Si–O bonds, ωB97M-V's barriers are 13 kJ/mol (19%) too high on average for four methylsiloxanes with H₃O⁺ and OH⁻, but 30 (30%) too low against six etch rates of silica. In our own tests, three new searches in place of the one, with an earlier and less thorough way of following them up, moved 102 barriers by 4 kJ/mol (6%) on average, 13 of them by over 10, and by at most 26. Converging and vibrating the structures again in a triple-zeta basis on every atom moved 21 smaller cases' barriers by 1.2 kJ/mol (1.4%) on average, and by at most 4. The forces leave out the grid's response. Adding it, on a finer grid, moved 34 structures' free energies by 0.3 kJ/mol on average (0.4% of a typical barrier), and by at most 3.", "separate_reactants": {"about": "The zero of every level is the cluster alone at 1 mol/L, and the etchant together with its waters at 1 mol/L, each in the continuum. That leaves out the coming together of Cl⁻ and H₃O⁺ from a dilute bath, whose free energy is +22 kJ/mol by ωB97M-V at 1 mol/L, from three waters round each.", "cluster": {"centre": "Si6", "centre's_charge": 2.04, "centre's_neighbours": [{"atoms": "Si6–O5", "group": "O(Si), which leaves", "length_ang": 1.609, "bond_order": 0.73, "charge": -1.03, "hydrogen_bonds_accepted": 0}, {"atoms": "Si6–O7", "group": "OH", "length_ang": 1.621, "bond_order": 0.78, "charge": -0.91, "hydrogen_bonds_accepted": 0, "angle_from_the_leaving_atom": 114}, {"atoms": "Si6–O8", "group": "OH", "length_ang": 1.618, "bond_order": 0.78, "charge": -0.91, "hydrogen_bonds_accepted": 0, "angle_from_the_leaving_atom": 109}, {"atoms": "Si6–F9", "group": "F", "length_ang": 1.608, "bond_order": 0.63, "charge": -0.58, "hydrogen_bonds_accepted": 0, "angle_from_the_leaving_atom": 106}], "highest_filled_eV": -11.588, "lowest_empty_eV": 0.46, "imaginary_modes_counted_as_real_per_cm": ["20i"]}, "etchant_with_its_waters": {"molecules": "Cl⁻ + H₃O⁺ + 2 H₂O", "highest_filled_eV": -9.665}}, "mechanism": "associative: the centre takes a new group, and the bond breaks afterwards", "lowest_path_found": [{"point": "the reactants' complex", "molecules": "Si₂H₅O₆F + Cl⁻ + H₃O⁺ + 2 H₂O", "free_energy_at_25_C_kJ_per_mol": {"ωB97M-V": 0.4, "PBE0-D3(BJ)": -6.7, "r²SCAN-D4": -5.5, "LC-ωPBE-D3(BJ)": 1.0, "ωB97M-V in C-PCM": 2.2}, "energy_without_thermal_terms_by_ωB97M-V_kJ_per_mol": -69.9, "centre": "Si6", "centre's_charge": 2.01, "centre's_neighbours": [{"atoms": "Si6–O5", "group": "O(Si), which leaves", "length_ang": 1.619, "bond_order": 0.72, "charge": -1.02, "hydrogen_bonds_accepted": 0}, {"atoms": "Si6–O7", "group": "OH", "length_ang": 1.627, "bond_order": 0.76, "charge": -0.9, "hydrogen_bonds_accepted": 1, "angle_from_the_leaving_atom": 111}, {"atoms": "Si6–O8", "group": "OH", "length_ang": 1.614, "bond_order": 0.8, "charge": -0.92, "hydrogen_bonds_accepted": 0, "angle_from_the_leaving_atom": 114}, {"atoms": "Si6–F9", "group": "F", "length_ang": 1.604, "bond_order": 0.63, "charge": -0.58, "hydrogen_bonds_accepted": 0, "angle_from_the_leaving_atom": 107}]}, {"point": "saddle 1", "what": "Between the two ends of its descents, Si6–Cl10 forms and H19 moves from O12 to O5.", "unstable_mode_per_cm": "432i", "that_mode_mostly_changes": ["O12–H19", "O5–H19"], "free_energy_at_25_C_kJ_per_mol": {"ωB97M-V": 71.6, "PBE0-D3(BJ)": 73.6, "r²SCAN-D4": 71.7, "LC-ωPBE-D3(BJ)": 72.6, "ωB97M-V in C-PCM": 73.4}, "energy_without_thermal_terms_by_ωB97M-V_kJ_per_mol": 8.7, "note": "By ωB97M-V, with the thermal terms, it lies under a neighbouring minimum, and so is no barrier from that side.", "centre": "Si6", "centre's_charge": 1.83, "centre's_neighbours": [{"atoms": "Si6–O5", "group": "OH(Si), which leaves", "length_ang": 1.803, "bond_order": 0.46, "charge": -0.9, "hydrogen_bonds_accepted": 0}, {"atoms": "Si6–O7", "group": "OH", "length_ang": 1.647, "bond_order": 0.73, "charge": -0.89, "hydrogen_bonds_accepted": 0, "angle_from_the_leaving_atom": 89}, {"atoms": "Si6–O8", "group": "OH", "length_ang": 1.656, "bond_order": 0.72, "charge": -0.88, "hydrogen_bonds_accepted": 1, "angle_from_the_leaving_atom": 90}, {"atoms": "Si6–F9", "group": "F", "length_ang": 1.623, "bond_order": 0.6, "charge": -0.59, "hydrogen_bonds_accepted": 0, "angle_from_the_leaving_atom": 90}, {"atoms": "Si6–Cl10", "group": "Cl", "length_ang": 2.322, "bond_order": 0.57, "charge": -0.56, "hydrogen_bonds_accepted": 0, "angle_from_the_leaving_atom": 179}], "other_changing_bonds": [{"atoms": "O5–H19", "length_ang": 1.163, "bond_order": 0.45}, {"atoms": "O12–H19", "length_ang": 1.263, "bond_order": 0.37}]}, {"point": "intermediate 1", "what": "an adduct", "molecules": "Si₂H₆O₆ClF + 3 H₂O", "free_energy_at_25_C_kJ_per_mol": {"ωB97M-V": 71.7, "PBE0-D3(BJ)": 75.3, "r²SCAN-D4": 74.6, "LC-ωPBE-D3(BJ)": 73.3, "ωB97M-V in C-PCM": 70.9}, "energy_without_thermal_terms_by_ωB97M-V_kJ_per_mol": 6.4, "centre": "Si6", "centre's_charge": 1.82, "centre's_neighbours": [{"atoms": "Si6–O5", "group": "OH(Si), which leaves", "length_ang": 1.839, "bond_order": 0.42, "charge": -0.87, "hydrogen_bonds_accepted": 0}, {"atoms": "Si6–O7", "group": "OH", "length_ang": 1.646, "bond_order": 0.73, "charge": -0.89, "hydrogen_bonds_accepted": 0, "angle_from_the_leaving_atom": 88}, {"atoms": "Si6–O8", "group": "OH", "length_ang": 1.655, "bond_order": 0.72, "charge": -0.88, "hydrogen_bonds_accepted": 1, "angle_from_the_leaving_atom": 88}, {"atoms": "Si6–F9", "group": "F", "length_ang": 1.621, "bond_order": 0.6, "charge": -0.59, "hydrogen_bonds_accepted": 0, "angle_from_the_leaving_atom": 89}, {"atoms": "Si6–Cl10", "group": "Cl", "length_ang": 2.277, "bond_order": 0.61, "charge": -0.53, "hydrogen_bonds_accepted": 0, "angle_from_the_leaving_atom": 179}]}, {"point": "saddle 2", "what": "Between the two ends of its descents, Si6–O5 breaks.", "unstable_mode_per_cm": "138i", "that_mode_mostly_changes": ["O5–Si6"], "free_energy_at_25_C_kJ_per_mol": {"ωB97M-V": 80.3, "PBE0-D3(BJ)": 84.9, "r²SCAN-D4": 85.9, "LC-ωPBE-D3(BJ)": 84.1, "ωB97M-V in C-PCM": 78.4}, "energy_without_thermal_terms_by_ωB97M-V_kJ_per_mol": 14.9, "centre": "Si6", "centre's_charge": 1.81, "centre's_neighbours": [{"atoms": "Si6–O5", "group": "OH(Si), which leaves", "length_ang": 2.219, "bond_order": 0.23, "charge": -0.88, "hydrogen_bonds_accepted": 0}, {"atoms": "Si6–O7", "group": "OH", "length_ang": 1.612, "bond_order": 0.81, "charge": -0.92, "hydrogen_bonds_accepted": 0, "angle_from_the_leaving_atom": 87}, {"atoms": "Si6–O8", "group": "OH", "length_ang": 1.645, "bond_order": 0.72, "charge": -0.88, "hydrogen_bonds_accepted": 1, "angle_from_the_leaving_atom": 81}, {"atoms": "Si6–F9", "group": "F", "length_ang": 1.611, "bond_order": 0.61, "charge": -0.58, "hydrogen_bonds_accepted": 0, "angle_from_the_leaving_atom": 79}, {"atoms": "Si6–Cl10", "group": "Cl", "length_ang": 2.148, "bond_order": 0.74, "charge": -0.45, "hydrogen_bonds_accepted": 0, "angle_from_the_leaving_atom": 175}]}, {"point": "the products' complex", "molecules": "SiH₄O₄ + SiH₂O₂ClF + 3 H₂O", "free_energy_at_25_C_kJ_per_mol": {"ωB97M-V": 60.0, "PBE0-D3(BJ)": 55.7, "r²SCAN-D4": 59.1, "LC-ωPBE-D3(BJ)": 59.0, "ωB97M-V in C-PCM": 60.2}, "energy_without_thermal_terms_by_ωB97M-V_kJ_per_mol": -5.6, "centre": "Si6", "centre's_charge": 1.83, "centre's_neighbours": [{"atoms": "Si6–O5", "group": "OH(Si), which leaves", "length_ang": 3.574, "bond_order": 0, "charge": -0.9, "hydrogen_bonds_accepted": 1}, {"atoms": "Si6–O7", "group": "OH", "length_ang": 1.61, "bond_order": 0.8, "charge": -0.92, "hydrogen_bonds_accepted": 0}, {"atoms": "Si6–O8", "group": "OH", "length_ang": 1.61, "bond_order": 0.79, "charge": -0.92, "hydrogen_bonds_accepted": 1}, {"atoms": "Si6–F9", "group": "F", "length_ang": 1.601, "bond_order": 0.63, "charge": -0.58, "hydrogen_bonds_accepted": 0}, {"atoms": "Si6–Cl10", "group": "Cl", "length_ang": 2.062, "bond_order": 0.85, "charge": -0.37, "hydrogen_bonds_accepted": 0}]}], "barrier": {"at_25_C_kJ_per_mol": {"ωB97M-V": 80.3, "PBE0-D3(BJ)": 91.7, "r²SCAN-D4": 91.4, "LC-ωPBE-D3(BJ)": 84.1, "ωB97M-V in C-PCM": 78.4}, "range_over_the_methods_kJ_per_mol": 13.3, "that_range_as_percent_of_ωB97M-V's_barrier": 17, "by_ωB97M-V_it_runs": "from the separate reactants to saddle 2", "its_parts_by_ωB97M-V_kJ_per_mol": {"energy_in_a_vacuum": -29.0, "the_continuum": 43.9, "zero_point_energy": 11.0, "thermal_enthalpy": 0.0, "minus_T_times_entropy": 54.3}, "the_same_rise_by_the_structures'_B3LYP-D4_kJ_per_mol": 86.4}, "rates": [{"celsius": 25, "barrier_by_ωB97M-V_kJ_per_mol": 80.3, "log10_of_the_rate_per_second_with_1_mol_per_L_of_etchant_with_its_parts_together": {"ωB97M-V": -1.3, "PBE0-D3(BJ)": -3.3, "r²SCAN-D4": -3.2, "LC-ωPBE-D3(BJ)": -1.9, "ωB97M-V in C-PCM": -0.9}}, {"celsius": 80, "barrier_by_ωB97M-V_kJ_per_mol": 90.6, "log10_of_the_rate_per_second_with_1_mol_per_L_of_etchant_with_its_parts_together": {"ωB97M-V": -0.5, "PBE0-D3(BJ)": -1.2, "r²SCAN-D4": -1.4, "LC-ωPBE-D3(BJ)": -1.1, "ωB97M-V in C-PCM": -0.2}}], "another_path": {"mechanism": "associative: the centre takes a new group, and the bond breaks afterwards", "points": ["the reactants' complex", "saddle 1", "intermediate 1", {"point": "saddle 3", "what": "Between the two ends of its descents, H19 moves from O5 to O11.", "unstable_mode_per_cm": "609i", "that_mode_mostly_changes": ["O5–H19", "O11–H19"], "free_energy_at_25_C_kJ_per_mol": {"ωB97M-V": 77.1, "PBE0-D3(BJ)": 80.6, "r²SCAN-D4": 77.2, "LC-ωPBE-D3(BJ)": 79.1, "ωB97M-V in C-PCM": 77.8}, "energy_without_thermal_terms_by_ωB97M-V_kJ_per_mol": 11.2, "centre": "Si6", "centre's_charge": 1.81, "centre's_neighbours": [{"atoms": "Si6–O5", "group": "O(Si), which leaves", "length_ang": 1.833, "bond_order": 0.44, "charge": -0.92, "hydrogen_bonds_accepted": 1}, {"atoms": "Si6–O7", "group": "OH", "length_ang": 1.64, "bond_order": 0.76, "charge": -0.92, "hydrogen_bonds_accepted": 0, "angle_from_the_leaving_atom": 94}, {"atoms": "Si6–O8", "group": "OH", "length_ang": 1.659, "bond_order": 0.71, "charge": -0.89, "hydrogen_bonds_accepted": 0, "angle_from_the_leaving_atom": 87}, {"atoms": "Si6–F9", "group": "F", "length_ang": 1.629, "bond_order": 0.59, "charge": -0.59, "hydrogen_bonds_accepted": 0, "angle_from_the_leaving_atom": 88}, {"atoms": "Si6–Cl10", "group": "Cl", "length_ang": 2.286, "bond_order": 0.6, "charge": -0.55, "hydrogen_bonds_accepted": 0, "angle_from_the_leaving_atom": 175}], "other_changing_bonds": [{"atoms": "O5–H19", "length_ang": 1.211, "bond_order": 0.41}, {"atoms": "O11–H19", "length_ang": 1.21, "bond_order": 0.42}]}, {"point": "intermediate 2", "what": "an adduct", "molecules": "Si₂H₅O₆ClF⁻ + H₃O⁺ + 2 H₂O", "free_energy_at_25_C_kJ_per_mol": {"ωB97M-V": 71.5, "PBE0-D3(BJ)": 70.3, "r²SCAN-D4": 72.0, "LC-ωPBE-D3(BJ)": 67.8, "ωB97M-V in C-PCM": 74.5}, "energy_without_thermal_terms_by_ωB97M-V_kJ_per_mol": 0.8, "centre": "Si6", "centre's_charge": 1.8, "centre's_neighbours": [{"atoms": "Si6–O5", "group": "O(Si), which leaves", "length_ang": 1.721, "bond_order": 0.56, "charge": -1.04, "hydrogen_bonds_accepted": 0}, {"atoms": "Si6–O7", "group": "OH", "length_ang": 1.669, "bond_order": 0.71, "charge": -0.92, "hydrogen_bonds_accepted": 0, "angle_from_the_leaving_atom": 94}, {"atoms": "Si6–O8", "group": "OH", "length_ang": 1.692, "bond_order": 0.65, "charge": -0.85, "hydrogen_bonds_accepted": 1, "angle_from_the_leaving_atom": 90}, {"atoms": "Si6–F9", "group": "F", "length_ang": 1.701, "bond_order": 0.5, "charge": -0.65, "hydrogen_bonds_accepted": 0, "angle_from_the_leaving_atom": 177}, {"atoms": "Si6–Cl10", "group": "Cl", "length_ang": 2.184, "bond_order": 0.69, "charge": -0.45, "hydrogen_bonds_accepted": 0, "angle_from_the_leaving_atom": 91}]}, {"point": "saddle 4", "what": "Between the two ends of its descents, Si6–O5 breaks and H21 moves from O11 to O5.", "unstable_mode_per_cm": "556i", "that_mode_mostly_changes": ["O5–H21", "O11–H21"], "free_energy_at_25_C_kJ_per_mol": {"ωB97M-V": 88.9, "PBE0-D3(BJ)": 89.9, "r²SCAN-D4": 88.4, "LC-ωPBE-D3(BJ)": 89.4, "ωB97M-V in C-PCM": 90.2}, "energy_without_thermal_terms_by_ωB97M-V_kJ_per_mol": 25.7, "centre": "Si6", "centre's_charge": 1.81, "centre's_neighbours": [{"atoms": "Si6–O5", "group": "O(Si), which leaves", "length_ang": 1.906, "bond_order": 0.41, "charge": -0.93, "hydrogen_bonds_accepted": 1}, {"atoms": "Si6–O7", "group": "OH", "length_ang": 1.639, "bond_order": 0.76, "charge": -0.93, "hydrogen_bonds_accepted": 0, "angle_from_the_leaving_atom": 92}, {"atoms": "Si6–O8", "group": "OH", "length_ang": 1.643, "bond_order": 0.75, "charge": -0.92, "hydrogen_bonds_accepted": 0, "angle_from_the_leaving_atom": 92}, {"atoms": "Si6–F9", "group": "F", "length_ang": 1.633, "bond_order": 0.58, "charge": -0.6, "hydrogen_bonds_accepted": 0, "angle_from_the_leaving_atom": 85}, {"atoms": "Si6–Cl10", "group": "Cl", "length_ang": 2.255, "bond_order": 0.62, "charge": -0.54, "hydrogen_bonds_accepted": 0, "angle_from_the_leaving_atom": 175}], "other_changing_bonds": [{"atoms": "O5–H21", "length_ang": 1.212, "bond_order": 0.41}, {"atoms": "O11–H21", "length_ang": 1.206, "bond_order": 0.42}]}, "the products' complex"], "barrier_at_25_C_kJ_per_mol": {"ωB97M-V": 88.9, "PBE0-D3(BJ)": 96.6, "r²SCAN-D4": 93.9, "LC-ωPBE-D3(BJ)": 89.4, "ωB97M-V in C-PCM": 90.2}}, "net_reaction": {"about": "That bond's reaction with the neutral reagent, between separate molecules in the continuum with no explicit water, each at 1 mol/L but for water, which is pure. Against eight measured equilibria, ωB97M-V's net reactions are 28 kJ/mol (109%) too favourable for the four in which HF replaces a borate's OH, and 6 (47%) off on average for the rest.", "smiles": "Cl + O[Si](O)(O)O[Si](O)(O)F >> O[Si](O)(F)Cl + O[Si](O)(O)O", "free_energy_at_25_C_kJ_per_mol": {"ωB97M-V": 18.6, "PBE0-D3(BJ)": 14.2, "r²SCAN-D4": 17.5, "LC-ωPBE-D3(BJ)": 18.8, "CCSD(T)": 21.2, "ωB97M-V in C-PCM": 25.6}, "energy_without_thermal_terms_by_ωB97M-V_kJ_per_mol": 21.7}, "other_saddles_or_held_points": {"about": "These are the structures' own B3LYP-D4 energies, with no thermal terms, above the reactants' complex. None is on the paths above.", "list": [{"between": ["the reactants' complex", "intermediate 2"], "is_a_saddle": true, "energy_kJ_per_mol": 99.4, "changing_bonds_ang": ["Si–Cl 2.39"]}, {"between": ["the reactants' complex", "the products' complex"], "is_a_saddle": true, "energy_kJ_per_mol": 116.0, "changing_bonds_ang": ["O–Si 2.23", "O–H 1.02", "O–H 1.53"]}]}, "starts_in_the_search": 9616, "series": ["Si–OSi(OH)₃, with OH or F on the centre, in which what changes is the number of F groups on the centre", "M(OH)₂F–OM(OH)₃, in which what changes is the element M", "Si(OH)₂F–OSi(OH)₃ with each etchant"], "structures_ang": {"the separate cluster": ["O -1.373 -2.008 1.056", "Si -1.193 -0.834 -0.059", "O -0.459 -1.336 -1.431", "O -2.723 -0.322 -0.278", "O -0.245 0.373 0.488", "Si 1.176 1.127 0.499", "O 1.483 1.993 -0.837", "O 2.341 0.025 0.709", "F 1.125 2.130 1.755", "H -0.593 -2.498 1.358", "H -0.848 -2.066 -1.935", "H -2.898 0.391 -0.910", "H 0.929 2.752 -1.075", "H 3.277 0.275 0.660"], "the reactants' complex": ["O -2.749 2.180 -0.113", "Si -1.310 1.581 0.347", "O -0.237 1.459 -0.899", "O -0.645 2.524 1.488", "O -1.621 0.077 0.902", "Si -1.041 -1.417 1.130", "O -0.398 -2.008 -0.243", "O 0.003 -1.528 2.356", "F -2.286 -2.340 1.544", "Cl 1.777 0.987 2.737", "O -0.886 -0.627 -2.509", "O 2.289 -1.637 -0.755", "O 2.238 0.814 -0.233", "H -2.806 3.083 -0.459", "H -0.458 0.794 -1.604", "H 0.140 2.166 1.968", "H -0.665 -1.608 -1.112", "H 0.623 -0.773 2.523", "H 2.882 -2.130 -0.165", "H -1.775 -0.620 -2.901", "H -0.283 -0.845 -3.239", "H 1.375 -1.925 -0.523", "H 2.302 -0.218 -0.452", "H 2.198 0.891 0.773", "H 1.333 1.122 -0.561"], "saddle 1": ["O 1.508 -0.089 -2.035", "Si 0.053 -0.536 -1.485", "O -1.121 -0.104 -2.533", "O 0.005 -2.143 -1.278", "O -0.222 0.170 0.017", "Si -0.314 1.911 0.480", "O -0.477 2.308 -1.111", "O 1.134 1.778 1.271", "F -1.642 1.608 1.361", "Cl -0.473 4.145 1.090", "O 3.203 0.429 -0.029", "O -0.531 -1.376 1.861", "O -1.802 -3.269 0.456", "H 2.220 0.082 -1.358", "H -1.272 0.856 -2.582", "H -0.713 -2.574 -0.757", "H -0.545 3.253 -1.313", "H 1.428 2.584 1.723", "H -0.368 -0.556 0.914", "H -1.054 -0.973 2.574", "H 2.571 0.949 0.517", "H -1.073 -2.129 1.497", "H -2.756 -3.161 0.307", "H 3.917 1.046 -0.248", "H -1.675 -4.209 0.661"], "intermediate 1": ["O 1.446 -0.086 -2.034", "Si -0.007 -0.526 -1.479", "O -1.191 -0.078 -2.506", "O -0.074 -2.126 -1.255", "O -0.262 0.195 0.030", "Si -0.361 1.969 0.508", "O -0.480 2.323 -1.095", "O 1.071 1.785 1.319", "F -1.710 1.634 1.342", "Cl -0.521 4.161 1.107", "O 3.135 0.472 -0.041", "O -0.561 -1.348 1.952", "O -1.895 -3.212 0.454", "H 2.157 0.102 -1.358", "H -1.326 0.884 -2.564", "H -0.795 -2.543 -0.722", "H -0.543 3.260 -1.331", "H 1.375 2.568 1.802", "H -0.355 -0.470 0.863", "H -1.068 -2.109 1.574", "H 2.508 0.979 0.522", "H 0.281 -1.718 2.261", "H -2.843 -3.049 0.315", "H 3.837 1.100 -0.270", "H -1.817 -4.167 0.608"], "saddle 2": ["O 1.046 -0.524 -2.890", "Si 1.019 0.637 -1.743", "O -0.245 1.648 -1.879", "O 2.319 1.622 -1.858", "O 0.965 -0.170 -0.297", "Si 0.448 -2.250 0.279", "O -1.091 -1.769 0.290", "O 1.255 -2.570 -1.119", "F 1.367 -1.818 1.530", "Cl 0.119 -4.270 0.930", "O -2.149 0.642 -0.276", "O 0.885 1.410 1.751", "O -1.815 1.819 2.164", "H 1.147 -1.426 -2.515", "H -1.053 1.368 -1.377", "H 3.193 1.221 -1.973", "H -1.392 -0.855 0.045", "H 1.312 -3.503 -1.378", "H -2.139 1.113 0.594", "H 0.954 0.415 0.533", "H -3.081 0.562 -0.532", "H -0.060 1.558 1.989", "H 1.303 1.051 2.549", "H -2.228 1.342 2.902", "H -2.079 2.746 2.281"], "the products' complex": ["O 1.432 1.368 -1.799", "Si 1.947 0.467 -0.558", "O 1.747 -1.152 -0.799", "O 3.522 0.876 -0.402", "O 1.079 0.796 0.792", "Si -2.472 1.057 0.484", "O -1.246 2.077 0.699", "O -2.199 -0.161 -0.532", "F -3.674 1.923 -0.122", "Cl -3.157 0.343 2.294", "O -0.677 -2.110 0.190", "O -0.899 0.656 -2.886", "O 0.391 -1.086 2.577", "H 0.566 1.120 -2.231", "H 2.228 -1.585 -1.521", "H 4.022 0.526 0.352", "H -0.330 1.684 0.744", "H -1.618 -0.955 -0.245", "H 0.904 0.095 1.476", "H -0.438 -1.906 1.120", "H 0.159 -1.920 -0.290", "H -0.807 -0.075 -3.515", "H -1.422 0.291 -2.139", "H 1.098 -1.589 3.011", "H -0.158 -0.740 3.299"], "saddle 3": ["O 0.312 0.065 -2.193", "Si 1.244 0.626 -0.959", "O 0.933 2.208 -0.784", "O 2.843 0.522 -1.242", "O 0.792 -0.149 0.441", "Si 0.669 -1.956 0.722", "O -0.969 -1.972 0.640", "O 1.653 -2.136 -0.602", "F 1.310 -1.719 2.200", "Cl 0.713 -4.207 1.118", "O -0.091 1.253 2.204", "O -1.562 2.467 0.404", "O -2.197 0.095 -0.785", "H 0.445 -0.855 -2.472", "H 0.050 2.475 -0.439", "H 3.218 -0.372 -1.263", "H -1.407 -1.188 0.235", "H 1.851 -3.047 -0.863", "H 0.370 0.528 1.352", "H -0.768 1.808 1.713", "H -0.575 0.727 2.863", "H -2.017 1.709 -0.037", "H -2.190 3.205 0.435", "H -1.569 0.072 -1.535", "H -3.057 -0.158 -1.153"], "intermediate 2": ["O 0.804 0.170 -2.236", "Si 0.984 -0.915 -1.016", "O 2.226 -0.335 -0.090", "O 1.400 -2.343 -1.705", "O -0.416 -0.948 -0.249", "Si -1.278 -1.597 1.092", "O -2.403 -2.368 0.130", "O -1.515 -0.028 1.681", "F -2.066 -2.216 2.467", "Cl 0.486 -2.716 1.730", "O 1.839 2.188 0.959", "O -0.715 2.196 0.725", "O -1.014 2.185 -1.822", "H 1.563 0.393 -2.796", "H 2.592 -0.915 0.596", "H 1.464 -3.130 -1.144", "H -2.237 -2.236 -0.815", "H -2.007 0.030 2.514", "H 2.137 2.216 1.882", "H 2.080 1.289 0.630", "H 0.304 2.222 0.855", "H -1.896 1.898 -2.107", "H -1.044 1.296 1.095", "H -0.886 2.203 -0.288", "H -0.401 1.459 -2.087"], "saddle 4": ["O 0.994 -0.378 2.138", "Si 1.565 -0.765 0.673", "O 2.750 0.295 0.304", "O 2.078 -2.322 0.639", "O 0.400 -0.705 -0.491", "Si -1.081 -1.811 -0.951", "O -2.067 -0.998 0.075", "O -0.268 -3.183 -0.554", "F -0.892 -1.203 -2.455", "Cl -2.817 -3.044 -1.694", "O 0.372 1.371 -1.730", "O -1.223 1.051 1.717", "O -0.611 3.120 0.000", "H 0.183 0.196 2.144", "H 3.262 0.170 -0.510", "H 2.507 -2.726 1.409", "H -1.701 -0.266 0.624", "H 0.628 -3.083 -0.171", "H -1.364 3.652 -0.306", "H -0.211 1.295 -2.504", "H 0.378 0.326 -1.128", "H -1.860 1.301 2.403", "H -0.019 2.078 -1.133", "H -1.049 1.864 1.187", "H 0.046 3.763 0.314"]}, "run_times": ["search by a learned potential (OrbMol-v2) plus a model of solvation (25 atoms): 861 s on 32 vCPUs (AMD EPYC).", "convergence of saddles, with the descents to their ends, by B3LYP-D4 in C-PCM water, in PySCF, 6 runs (25 atoms): 475 to 838 s each on 8 vCPUs (AMD EPYC).", "relaxation of the lowest candidates by B3LYP-D4 in C-PCM water, in PySCF, 5 runs (14 to 25 atoms): 283 to 527 s each on 8 vCPUs (AMD EPYC).", "vibrations by B3LYP-D4 in C-PCM water, in PySCF, 9 runs (14 to 25 atoms): 184 to 1,113 s each on 16 vCPUs (AMD EPYC, Intel Xeon).", "def2-TZVPD single points in PySCF, in four functionals in SMD water, and in ωB97M-V also in C-PCM and a vacuum, 9 runs (25 atoms): 472 to 819 s each on 8 vCPUs (AMD EPYC, Intel Xeon).", "search by a learned potential (OrbMol-v2) plus a model of solvation, 2 runs (11 to 14 atoms): 110 to 124 s each on 16 vCPUs (AMD EPYC, Intel Xeon).", "relaxation of the lowest candidates by B3LYP-D4 in C-PCM water, in PySCF, 4 runs (2 to 11 atoms): 16 to 324 s each on 4 vCPUs (AMD EPYC).", "vibrations by B3LYP-D4 in C-PCM water, in PySCF, 4 runs (2 to 11 atoms): 7 to 170 s each on 4 vCPUs (AMD EPYC).", "search by a learned potential (OrbMol-v2) plus a model of solvation, 3 runs (2 to 9 atoms): 9 to 208 s each on 4 vCPUs (AMD EPYC).", "def2-TZVPD single points in PySCF, in four functionals in SMD water, and in ωB97M-V also in C-PCM and a vacuum, 5 runs (2 to 14 atoms): 9 to 247 s each on 4 vCPUs (AMD EPYC, Intel Xeon)."]}